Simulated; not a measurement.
{"formula": "FeV3O8", "space_group": "P-1", "property": "altermagnetism and spin splitting", "method": {"name": "r²SCAN+U (U = 2.5 eV on Fe and 1 eV on V)", "program": "dft", "known_error": "Its classing of a given order agreed with a second analysis for all 137 antiferromagnets in our tests, so it is as sure as the calculated order and structure."}, "notes": ["The remaining notes are on the crystal's structure and ground state.", "In our tests on oxides, the gap in r²SCAN with a U missed measured ones by 0.5 eV on average, and was about as often too wide as too narrow.", "r²SCAN+U can choose the wrong magnetic order, or give one to a crystal that really has none."], "structure": {"cell": {"a": 6.271, "b": 7.445, "c": 7.462, "alpha": 60.14, "beta": 67.25, "gamma": 84.9}, "sites": [["Fe", "2i", 0.0911, 0.2969, 0.0067], ["V", "2i", 0.0892, 0.7913, 0.4923], ["V", "2i", 0.3069, 0.0603, 0.6674], ["V", "2i", 0.3056, 0.5563, 0.154], ["O", "2i", 0.0077, 0.052, 0.3039], ["O", "2i", 0.0066, 0.5549, 0.7954], ["O", "2i", 0.2175, 0.6868, 0.3252], ["O", "2i", 0.2339, 0.2789, 0.4222], ["O", "2i", 0.2374, 0.1837, 0.8116], ["O", "2i", 0.2441, 0.7926, 0.9093], ["O", "2i", 0.3956, 0.408, 0.9554], ["O", "2i", 0.3948, 0.8999, 0.4539]], "relaxed_in": "r²SCAN+U (U = 2.5 eV on Fe and 1 eV on V)", "starting_structure": "a calculated one from the Alexandria database"}, "values": {"is_altermagnet": false, "largest_spin_moment_within_a_sphere_μB": 3.91}, "ground_state": {"method": "r²SCAN+U", "program": "dft", "energy_above_hull_meV_per_atom": 18, "magnetic_order": "antiferromagnetic"}, "notes_on_the_results": {"notes": ["In the calculated order, spins are opposed in all of the V3–V3 pairs at 3.03 Å and in all of the Fe–V3 pairs at 3.06 Å. An element's sites are numbered as they come in the structure. The real crystal's pattern can be another.", "It isn't an altermagnet, since a translation takes one spin's atoms to the other's, which makes the two spins' bands the same at every k-point. None of the orders that were searched is one."]}}